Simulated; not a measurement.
{"formula": "Cs4YI7", "space_group": "C2/m", "property": "Bader charges", "method": {"name": "r²SCAN+rVV10, with Bader's analysis of the density", "program": "our DFT code", "known_error": "In our tests on over 100 crystals, our DFT code's and VASP's mean charges of an element differed by 0.01 e in the median, and by about 0.3 e at most, in perchlorates, where our DFT code's match a calculation with all the electrons."}, "notes": ["Sites are numbered by element in the order of the structure's list, and are given only where an element's atoms differ by 0.05 e or more.", "A Bader charge is not an oxidation state: in a salt it's usually smaller, and in an alloy it also counts how the atoms share the space.", "Our own script averages the atoms' charges, and gives any maximum of the density on a bond between two like atoms of a non-metal or metalloid to those atoms.", "The values leave out spin–orbit coupling.", "The remaining notes are on the crystal's structure and ground state.", "The gap of a halide in r²SCAN+rVV10 is typically 25 to 35% too narrow, by our tests.", "With spin–orbit coupling a gap in r²SCAN+rVV10 is usually too narrow, so it needn't be nearer the real one than the gap without."], "structure": {"cell": {"a": 18.865, "b": 6.127, "c": 12.707, "beta": 122.89}, "sites": [["Cs", "4i", 0.2743, 0, 0.6749], ["Cs", "4i", 0.4248, 0, 0.232], ["Y", "2a", 0, 0, 0], ["I", "2b", 0, 0.5, 0], ["I", "4i", 0.0752, 0, 0.2747], ["I", "4i", 0.1721, 0, 0.0375], ["I", "4i", 0.3609, 0, 0.4603]], "relaxed_in": "r²SCAN+rVV10", "starting_structure": "a calculated one from the Alexandria database"}, "values": {"mean_charges_e": {"Cs": 0.83, "Y": 1.97, "I": -0.76}, "charges_of_unlike_sites_e": {"I1": -0.74, "I2": -0.72, "I3": -0.75, "I4": -0.8}, "mean_basin_volumes_Å3": {"Cs": 40.9, "Y": 15.8, "I": 55.1}}, "ground_state": {"method": "r²SCAN+rVV10", "program": "our DFT code", "energy_above_hull_meV_per_atom": 66, "magnetic_order": "none"}, "notes_on_the_results": {"notes": ["The basins leave out 8% of the cell, where the density is under 0.001 electrons per bohr³."]}, "run_times": {"this_property": ["Our DFT code, r²SCAN+rVV10 single point with Bader charges (12 atoms, 72 k-points): 37 s on 16 vCPUs (Intel Xeon)."]}}